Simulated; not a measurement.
{"subject": "4H-SiC with Sn on 0.781% of the Si sites (3.8×10²⁰ cm⁻³)", "series": ["Dopants on 0.781% of the Si sites of 4H-SiC (3.8×10²⁰ cm⁻³)", "Sn on Si in 4H-SiC"], "host": {"name": "4H-SiC", "space_group": "P6_3mc", "conventional_vectors_ang": {"a": [1.539, -2.665, 0.0], "b": [-3.078, 0.0, 0.0], "c": [0.0, 0.0, -10.077]}, "about": "Its lattice was relaxed beforehand in our DFT code, with r²SCAN.", "conduction_edge_at": "M", "valence_edge_at": "Γ"}, "cell": {"about": "One neutral dopant in a periodic cell with the undoped lattice, so the dopants form an ordered array, all of them substitutional, with no pairs, clusters or compensating defects. It doesn't show whether so much can be dissolved, or how much of it would be active in a real sample. In particular, one neutral dopant can't form a negative DX centre by taking another's electron.", "formula": "Si127C128Sn", "nearest_dopants_apart_ang": 12.3, "vectors_ang": [[12.311, 0.0, 0.0], [-6.156, 10.662, 0.0], [0.0, 0.0, 20.154]]}, "structure": {"method": "r²SCAN in VASP 6.6.1 (our patched build), on a k-mesh of 3×3×3, through Γ, with our own optimiser. PBEsol first relaxed 12 starts with no symmetry in a cell of 72 atoms: the dopant on each of the 2 distinct sites, and on the best one or two, with its neighbours moved out or in, with a bond broken in either of two ways, and shaken. r²SCAN then relaxed the lowest few there, each with the symmetry that it nearly had, and the best once more with no symmetry and a bond stretched. The lowest, and up to three others that might be lower at this concentration, were then relaxed in this cell. A form with less symmetry is taken only if it's lower by about 0.03 eV. In r²SCAN, a dopant whose valence differs from the replaced atom's began with a moment, and unless one is given lost it, or was lower without it. A hybrid's own relaxation, which wasn't run, might trap a carrier that this leaves free.", "site": "Si 2b, beside 4 C (hexagonal)", "point_group": "3m", "keeps_the_site's_symmetry": true, "dopant's_move_ang": 0.01, "bonds_ang": ["C 2.086", "C 2.086", "C 2.086", "C 2.094"], "the_replaced_atom's_bonds_ang": ["C 1.886", "C 1.886", "C 1.886", "C 1.895"], "atoms_near_the_dopant_ang": ["Sn 0.000 0.000 0.000", "C 1.699 0.981 -0.706", "C -1.699 0.981 -0.706", "C 0.000 -1.962 -0.706", "C 0.000 0.000 2.094", "Si -1.570 2.695 -0.013", "Si 1.549 -2.707 -0.013", "Si 3.119 0.012 -0.013", "Si 1.570 2.695 -0.013", "Si -3.119 0.012 -0.013", "Si -1.549 -2.707 -0.013", "Si 1.555 0.898 2.564", "Si -1.555 0.898 2.564", "Si 0.000 -1.796 2.564", "Si 1.568 0.905 -2.561", "Si -1.568 0.905 -2.561", "Si 0.000 -1.811 -2.561", "C 0.000 3.551 -0.635", "C 3.075 -1.775 -0.635", "C -3.075 -1.775 -0.635", "C -1.541 2.662 1.889", "C 1.535 -2.666 1.889", "C 3.076 0.003 1.889", "C 1.541 2.662 1.889", "C -3.076 0.003 1.889", "C -1.535 -2.666 1.889", "C 1.539 -0.888 -3.152", "C 0.000 1.777 -3.152", "C -1.539 -0.888 -3.152"], "other_forms": [{"energy_over_it_eV": 0.04, "site": "Si 2a, beside 4 C (quasi-cubic)", "point_group": "3m", "keeps_the_site's_symmetry": true, "dopant's_move_ang": 0.01, "bonds_ang": ["C 2.085", "C 2.085", "C 2.085", "C 2.089"]}], "notes": ["Another site or form lies close, and the other methods might prefer it."]}, "lattice_strain": {"method": "r²SCAN in VASP 6.6.1 (our patched build): the doped cell's stress, less the undoped cell's and corrected for the plane waves' cutoff and the forces left on its atoms, over the host's stiffness. This is the strain that would free the cell, to first order, averaged over the dopant's orientations. It includes the free carriers' own effect. The bands below are at the undoped lattice, and the gap's further change is the undoped host's under this strain, in r²SCAN.", "known_error": "Against measured lattices, for 17 dopants in Si, Ge, diamond, GaAs, GaSb and two oxides, the median error in the strain over the dopants' density was 0.25 Å³, or 9%, with every sign right, which passed our check. In those oxides, Nb's in SrTiO₃ was 1% too large, and Sn's in In₂O₃ 37% too small. It has no layered host.", "mean_linear_strain_percent": 0.123, "by_axis_percent": {"across c": 0.124, "along c": 0.122}, "linear_strain_over_the_dopants'_density_ang3": 3.26, "gap's_further_change_eV": -0.002}, "bands": {"method": "Each method is a self-consistent run in VASP 6.6.1 (our patched build) on the structure above, with a Gaussian smearing of 0.08 eV and no spin–orbit coupling. Our own script unfolds its orbitals by projecting them on the host's Bloch states. A doped cell's band edge is where most of the weight of the host's edge state has gone, so the dopant's own states may lie in the gap beyond it. Where the dopant splits degenerate states, an edge or valley is the mean of those that fold onto one k-point of the cell. Changes are from the same cell with no dopant, and an edge's own shift is against the mean potential at the cores of the host's atoms beyond the dopant's neighbours. A share on an atom is that of the weight within all the atoms' spheres. Carriers count as free where over half of their orbital (or 35%, if that gives a whole number of them) lies on the host's few states nearest the edge, or nearly all on its nearest dozen, and the edge itself holds some. Two filled orbitals that share one such state evenly count as one. The plane waves reach 430 eV, with the PAW files C_GW, Si_GW and Sn_d. The array folds host states near the conduction edge onto each other, and the dopant's self-consistent potential mixes them. The scattering potential is the root-mean-square matrix element between those that first become nearly level, about 0.00 eV from the edge and 1.18 Å⁻¹ apart, times the cell's volume. Where a second band is nearly level at the same wavevector, the mean includes the element with it too, which may be zero by symmetry. In the Born approximation the rate of scattering between them goes as its square. It isn't a mobility, and says nothing of scattering between other states. It's left out where the dopant mixes them strongly with further levels.", "known_error": "For 11 isovalent dopants in tetrahedral hosts and In₂O₃, HSE06's change of gap, with the lattice free, always had the measured sign, and a median error of 0.02 eV, or 18% (15 to 34% in the meta-GGAs). It missed our check on the differences between one host's dopants. In our tests on F in ZnO and Al in Si, a cutoff of 620 eV with finer grids moved the meta-GGAs' change of gap, Fermi level and mass by at most 1%. For Al in 54 atoms of Si, a finer k-mesh moved HSE06's by 3%, 1% and under 1%. The array's shape matters. For 147 dopants in two shapes of cell, scaled to one concentration, r²SCAN's change of gap differed by a median of 0.012 eV (28% of it), and for one in ten by over 0.04 eV, or more than its own size.", "r²SCAN, a meta-GGA": {"k_mesh": "3×3×3, through Γ", "spin": "It was run without spin.", "outcome": "It gives no free carriers.", "undoped_gap_eV": 2.605, "gap_change_eV": 0.0, "conduction_edge": {"shift_eV": 0.003, "weight_kept_percent": 99, "on_the_dopant_percent": 0.8}, "valence_edge": {"shift_eV": 0.003, "weight_kept_percent": 99, "on_the_dopant_percent": 0.9}, "gap_between_the_cell's_filled_and_empty_bands_at_the_k_points_run_eV": 2.596, "conduction_band_at_the_level_that_one_electron_for_each_dopant_would_reach": {"slope_over_the_undoped_band's": 0.99, "at_each_pair_of_k_points": [0.97, 0.98, 1.0, 1.0], "with_only_the_seven_nearest_put_down_to_the_array": 0.99, "with_the_array's_own_slowing": 0.99, "weight_kept_percent": 98, "on_the_dopant_percent": 0.6, "mostly_in_its_shell": "d", "on_the_replaced_atom_when_undoped_percent": 0.6}, "scattering_potential_for_electrons_eV_ang3": 8.0}, "TASK, a meta-GGA made for band gaps": {"k_mesh": "3×3×3, through Γ", "spin": "It was run without spin.", "outcome": "It gives no free carriers.", "undoped_gap_eV": 2.955, "gap_change_eV": 0.0, "conduction_edge": {"shift_eV": 0.004, "weight_kept_percent": 99, "on_the_dopant_percent": 0.8}, "valence_edge": {"shift_eV": 0.004, "weight_kept_percent": 99, "on_the_dopant_percent": 0.9}, "gap_between_the_cell's_filled_and_empty_bands_at_the_k_points_run_eV": 2.945, "conduction_band_at_the_level_that_one_electron_for_each_dopant_would_reach": {"slope_over_the_undoped_band's": 0.99, "at_each_pair_of_k_points": [0.97, 0.98, 1.0, 1.0], "with_only_the_seven_nearest_put_down_to_the_array": 0.99, "with_the_array's_own_slowing": 0.99, "weight_kept_percent": 99, "on_the_dopant_percent": 0.6, "mostly_in_its_shell": "d", "on_the_replaced_atom_when_undoped_percent": 0.6}, "scattering_potential_for_electrons_eV_ang3": 8.0}, "LAK, a meta-GGA made for gaps and bonding": {"k_mesh": "3×3×3, through Γ", "spin": "It was run without spin.", "outcome": "It gives no free carriers.", "undoped_gap_eV": 3.008, "gap_change_eV": -0.003, "conduction_edge": {"shift_eV": 0.001, "weight_kept_percent": 99, "on_the_dopant_percent": 0.8}, "valence_edge": {"shift_eV": 0.005, "weight_kept_percent": 98, "on_the_dopant_percent": 1.1}, "gap_between_the_cell's_filled_and_empty_bands_at_the_k_points_run_eV": 2.994, "conduction_band_at_the_level_that_one_electron_for_each_dopant_would_reach": {"slope_over_the_undoped_band's": 0.99, "at_each_pair_of_k_points": [0.97, 0.98, 1.0, 1.0], "with_only_the_seven_nearest_put_down_to_the_array": 0.99, "with_the_array's_own_slowing": 0.99, "weight_kept_percent": 99, "on_the_dopant_percent": 0.6, "mostly_in_its_shell": "d", "on_the_replaced_atom_when_undoped_percent": 0.6}, "scattering_potential_for_electrons_eV_ang3": 8.0}, "no_result": {"HSE06": "It wasn't run in this cell."}, "agreement": "The methods agree on the number of free carriers. At the undoped lattice the gap changes by no more than 0.01 eV in r²SCAN, TASK and LAK."}, "run_times": ["PBEsol relaxation of a doped cell in VASP, 12 runs (72 atoms): 131 to 378 s each on 8 vCPUs (AMD EPYC, Intel Xeon).", "r²SCAN relaxation of a doped cell in VASP, 2 runs (72 atoms): 578 to 667 s each on 16 vCPUs (AMD EPYC).", "r²SCAN relaxation of a doped cell in VASP, 3 runs (72 to 256 atoms): 1,198 to 7,000 s each on 32 vCPUs (AMD EPYC, Intel Xeon).", "r²SCAN bands of the doped cell in VASP (256 atoms): 4,166 s on 32 vCPUs (AMD EPYC).", "r²SCAN bands of the undoped cell in VASP (256 atoms): 3,267 s on 32 vCPUs (Intel Xeon).", "TASK bands of the doped cell in VASP (256 atoms): 4,209 s on 32 vCPUs (AMD EPYC).", "TASK bands of the undoped cell in VASP (256 atoms): 3,277 s on 32 vCPUs (AMD EPYC).", "LAK bands of the doped cell in VASP (256 atoms): 3,390 s on 32 vCPUs (Intel Xeon).", "LAK bands of the undoped cell in VASP (256 atoms): 4,668 s on 32 vCPUs (Intel Xeon).", "r²SCAN stress of the doped cell in VASP (256 atoms): 6,317 s on 32 vCPUs (AMD EPYC).", "r²SCAN stress of the undoped cell in VASP (256 atoms): 3,316 s on 32 vCPUs (AMD EPYC)."]}